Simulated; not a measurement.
{"formula": "GaSb", "space_group": "F-43m", "property": "a first look at the phonon spectrum and its stability", "method": {"name": "harmonic phonons in a learned potential, starting from the crystal as relaxed in r²SCAN+rVV10", "program": "the learned potential PET-MAD", "settings": {"potential": "PET-MAD"}, "run_in": "PET-MAD", "by_quantity": ["standard entropy: PET-MAD, harmonic, on a structure that the potential relaxed and DFT didn't, at 298 K", "heat capacity: PET-MAD, harmonic, at constant volume, on a structure that the potential relaxed and DFT didn't, at 298 K", "highest phonon at Γ without LO–TO splitting: PET-MAD, harmonic, on a structure that the potential relaxed and DFT didn't"], "in_general": "The potential, and not DFT, relaxes the crystal. Force constants come from moving each atom in a supercell. A potential has no electric fields or spins, so the LO–TO splitting is missing. In PET-MAD, 14 of 217 non-magnetic crystals known at room temperature have imaginary modes, and nine in ten of the stable ones' entropies lie within 8% of measured ones (CRC Handbook; Robie and Hemingway, 1995). The potential gives the forces, and no DFT is run. Our own scripts relax the crystal, and find the force constants and frequencies at the calculated wavevectors. phonopy interpolates, and the scripts sum over its modes."}, "notes": ["Harmonic phonons in the learned potential PET-MAD, which learned r²SCAN, from moving each atom in a supercell at least 21 Å across. The potential itself relaxed the crystal, to 28.91 Å³ per atom, and every value here is for that structure, which DFT didn't relax. The potential has no electric fields, so a polar insulator's LO–TO splitting is missing, and the top of its spectrum may be too low.", "Dispersion: every mode's frequency in cm⁻¹ along three lines from Γ, in the reciprocal axes of the conventional cell, up to the wave that doubles the primitive cell. A point with * is interpolated."], "values": {"has_no_imaginary_phonon_by_a_learned_potential": true, "lowest_optical_phonon_at_Γ_(negative_if_imaginary)_by_a_learned_potential_in_cm⁻¹": 221, "highest_phonon_at_Γ_without_the_LO_shift_by_a_learned_potential_in_cm⁻¹": 221, "lowest_phonon_among_the_waves_that_double_the_cell_(negative_if_imaginary)_by_a_learned_potential_in_cm⁻¹": 45, "most_imaginary_phonon_(negative_or_0_if_there_is_none)_by_a_learned_potential_in_cm⁻¹": 0, "top_of_the_phonon_spectrum_by_a_learned_potential_in_cm⁻¹": 225, "mean_phonon_frequency_by_a_learned_potential_in_cm⁻¹": 143, "ratio_of_the_lowest_phonon_gap's_upper_edge_to_its_lower_(1_if_there_is_no_gap)_by_a_learned_potential": 1.17, "zero-point_energy_by_a_learned_potential_in_meV_per_atom": 26.6, "vibrational_entropy_at_298_K_by_a_learned_potential_in_J/(K·mol_of_atoms)": 38.4, "harmonic_heat_capacity_at_298_K_by_a_learned_potential_in_J/(K·mol_of_atoms)": 23.8}, "structure": {"cell": {"a": 6.104}, "sites": [["Ga", "4a", 0, 0, 0], ["Sb", "4c", 0.25, 0.25, 0.25]], "relaxed_in": "r²SCAN+rVV10", "starting_structure": "a calculated one from the Materials Project"}, "notes_on_the_results": {"notes": ["Stability: no mode is imaginary at the wavevectors that were calculated, and the interpolation finds none between them, though it can miss a weak instability to a uniform strain.", "At Γ the optical modes are at 221 (×3) cm⁻¹. The whole spectrum's top is 225 cm⁻¹.", "On the zone's boundary, where a wave doubles the cell, the lowest mode at each point is 45 cm⁻¹ at L and 59 cm⁻¹ at X. The softest has 62% of its kinetic energy on Sb and 38% on Ga, and moves the atoms mostly across the wavevector.", "Branches, with each element's share of their kinetic energy: 3 from 0 to 153 cm⁻¹ (67% Sb, 33% Ga); 3 from 179 to 225 cm⁻¹ (67% Ga, 33% Sb). The gap between them is 26 cm⁻¹ wide, and the frequency of its upper edge is 1.17 times that of its lower edge.", "The mean frequency is 143 cm⁻¹. By element it is 159 for Ga and 127 for Sb. At 298 K the root-mean-square displacement along one axis is 0.108 Å for Ga and 0.099 Å for Sb.", "The zero-point energy is 26.6 meV per atom, and the vibrational free energy, with it, is −38 meV per atom at 298 K, −187 at 600 K and −445 at 1000 K. At 298 K the entropy is 38.4 and the heat capacity at constant volume 23.8 J/(K·mol of atoms), which is 95% of 3R. These leave out anharmonicity, thermal expansion and any part of the electrons or spins.", "Along (ζ, 0, 0), ζ = 0: 0 (×3), 221 (×3); ζ = 1/4*: 34 (×2), 48, 217 (×2), 225; ζ = 1/2: 53 (×2), 96, 206 (×2), 223; ζ = 3/4*: 58 (×2), 135, 202 (×2), 210; ζ = 1: 59 (×2), 153, 201 (×2), 202.", "Along (ζ, ζ, 0), ζ = 0: as above; ζ = 1/4: 34, 46, 72, 212, 216, 224; ζ = 1/2: 55, 78, 119, 191, 207, 214; ζ = 3/4: 60, 83, 140, 184, 202, 209; ζ = 1: 59 (×2), 153, 201 (×2), 202.", "Along (ζ, ζ, ζ), ζ = 0: as above; ζ = 1/8*: 24 (×2), 48, 219 (×2), 222; ζ = 1/4*: 39 (×2), 93, 214 (×2), 218; ζ = 3/8*: 44 (×2), 133, 204, 212 (×2); ζ = 1/2: 45 (×2), 152, 195, 211 (×2)."]}, "run_times": {"this_calculation": ["The learned potential PET-MAD, relaxation, and finite-displacement phonons in a supercell (256 atoms, 12 displacements): 22 s on 4 vCPUs (AMD EPYC).", "phonopy, phonon spectrum and thermal properties from given force constants (2 atoms): 2 s on 4 vCPUs (AMD EPYC).", "phonopy, phonon dispersion from given force constants (2 atoms): 2 s on 4 vCPUs (AMD EPYC).", "Together these used 1.7 vCPU-minutes."]}}